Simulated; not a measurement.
{"formula": "HfNiIrZn", "space_group": "I-4m2", "property": "Mössbauer parameters", "of": {"nucleus": "193Ir"}, "method": {"name": "r²SCAN", "program": "dft", "known_error": "These runs use's own PAW data, which differ from the ground state's."}, "notes": ["Spin–orbit coupling is left out, which can move the gradients at and beside Hf and Ir. In our tests it moved some heavy elements' by next to nothing, and Bi's in Bi₂Se₃ by over half."], "structure": {"cell": {"a": 4.07, "c": 7.056}, "sites": [["Hf", "2a", 0, 0, 0], ["Ni", "2c", 0, 0.5, 0.25], ["Ir", "2d", 0, 0.5, 0.75], ["Zn", "2b", 0, 0, 0.5]], "relaxed_in": "r²SCAN", "starting_structure": "a calculated one from the Alexandria database"}, "values": {"sites": {"Ir": {"isomer_shift_mm_per_s": 0.88, "quadrupole_splitting_mm_per_s": 0.47, "Vzz_1e21_V_per_m2": 3.05, "asymmetry": 0, "Vzz_axis": "along c"}}}, "ground_state": {"method": "r²SCAN", "program": "dft", "energy_above_hull_meV_per_atom": 48, "magnetic_order": "none"}, "notes_on_the_results": {"notes": ["The parameters are for atoms at rest. Velocities are for the γ ray of 73 keV. The splitting has the sign of eQVzz, for the ground level's tabulated quadrupole moment Q of +751 mb (Stone, IAEA, INDC(NDS)-0833, 2021).", "By Löwdin's projections in the DFT code, Ir's d orbitals hold 8.20 electrons, and dxy + dx²−y² − (dxz + dyz)/2 − dz² is +0.01, with z along the axis of Vzz. These counts move charge from anions to cations, so they compare only between sites with like neighbours, and to about 0.03 electron. A positive imbalance makes Vzz more positive, but uneven p orbitals, which aren't counted, often outweigh it.", "The isomer shift is against Ir metal, from the density at the nucleus by a straight line that is fitted to the measured shifts of 7 sites. So few sites make the known error itself unsure, and five of them are complex ions, which we calculated in salts of our own choice."]}, "run_times": {"this_property": ["r²SCAN single point with electric field gradients (4 atoms, 18,000 k-points): 2.3 min on 4 vCPUs (Intel Xeon).", "r²SCAN single point with electric field gradients on a coarser k-mesh as a check (4 atoms, 6,400 k-points): 34 s on 4 vCPUs (Intel Xeon).", "r²SCAN single point (4 atoms, 3,888 k-points): 40 s on 4 vCPUs (AMD EPYC).", "Together these used 14 vCPU-minutes."]}}